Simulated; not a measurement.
{"step": "Ru(acac)2(CO)2* + O* → Ru(acac)2(CO)* + CO2*", "covered_by": "O*, 12 in the cell, or 7.5 a nm²", "abbreviations": {"acac": "acetylacetonate, C5H7O2"}, "face": "Ru(0001)", "about": "Part of a network of reactions for the thermal atomic layer deposition of Ru on itself. The slab was cut from the crystal at rev-vdW-DF2's lattice (a = 2.711, c = 4.276 Å), and is 6.4 Å thick, with its lowest 50% of atoms held. In rev-vdW-DF2's tests of this slab with Cl, CO and an adatom, a finer k-mesh than the energies' moved an energy of adsorption by up to 0.01 eV (0.5%), a wider cell (where the site was the same) by 0.01 eV (0.6%), and more held layers by 0.07 eV (3.3%), where the percentages are of those energies' mean size.", "method": "Plane-wave PAW DFT in our DFT code. rev-vdW-DF2 made the structures and vibrations, from starts that learned potentials proposed, and r²SCAN+rVV10, optB88-vdW and RPBE are single points on those structures. optB88-vdW is close kin to rev-vdW-DF2, so their agreement shows little. RPBE has no dispersion, so it binds large fragments too weakly, to the slab and to each other. A star marks what is adsorbed. Energies are electronic, with no zero-point energy unless they say so. PET-MAD ran with D3 dispersion. The slab is Ru100, with its lowest 50 atoms held, in a cell of 1.59 nm² by 27.5 Å, with a dipole correction. Its k-mesh is 2×2 shifted for structures and 3×3 shifted for energies, which are extrapolated from a Gaussian smearing of 0.2 eV. Each energy had a search for lower electronic states. rev-vdW-DF2's also tested for a magnet, and the other methods have spin only where it found one. In a bond or a structure the slab's atoms are marked (s) and the layer's (l), and z is from the slab's highest atom under the layer alone. Atoms count as bonded within 1.22 times the sum of their covalent radii plus 0.1 Å, and hollows of different stacking aren't told apart. Wavenumbers are with the slab held still, so by the reduced mass the stretch of a bond to one of its atoms is too low, by up to about half where that atom is much the lighter. The layer is held still too, so the stretch of a heavy atom's bond to one of its light atoms can be several times too low. The layer's copies are spectators, and whatever the equation names is added to them. Every structure has that same count, which stay whole on the slab but are arranged anew, and its energy is taken against the layer alone, as its own search arranged it, which needn't be the lowest way. What is added can squeeze the spectators into the rest of a small cell, which can cost more than on a wide face at this coverage. Only a metal atom that is added, bare or in a complex, may bond to spectators, and not if one of its ligands is their like. Any other bond to one counts as another species, and so as another step. Whether such a layer would form, or last at a process's temperature, isn't tested here. Each reactant and product is at its lowest found, in a cell of its own with the whole layer. But Ru(acac)2(CO)2* was sought by landing the free molecule, so a lower form may lie behind a barrier. A path may pass through such a form, and the values still count from the given one.", "the_layer_alone_in_rev-vdW-DF2": {"copies_by_their_bonds": {"O to 3 Ru": 12}}, "search": "The learned potential PET-MAD began 36 scans and 80 guesses with the bonds half made, tried tops in 80 further arrangements of the spectators, and refined the lowest. DFT tried 1 of its lowest paths, and a lower one may exist. Moves between sites, of the spectators too, are taken to be faster than the step.", "known_errors": ["Against 15 barriers of small molecules on Ru, Rh, Ir and NiAl, derived from measurements (three are those of functionals that match molecular beams, one of them RPBE), the mean absolute error was 0.41 eV (46% of the mean size) in rev-vdW-DF2, 0.50 (55%) in r²SCAN+rVV10, 0.35 (39%) in optB88-vdW and 0.16 (18%) in RPBE. On average rev-vdW-DF2 put the 7 from the gas 0.56 eV (77%) too low, the 5 splittings on the surface 0.29 eV (31%) too low and the 3 recombinations 0.28 eV (22%) too high. In rev-vdW-DF2, 29 differences between them of over 0.2 eV (0.87 on average) were 58% off, and 86% had the right sign. So rev-vdW-DF2 missed our pass mark (0.2 eV and 25%, with differences under 50% off and 85% right in sign). RPBE met it. Trends between faces are barely tested. No measured case had a halogen, a precursor or a large ligand, or was on Mo or a silicide.", "In all 26 whole reactions that were checked against tabulated enthalpies (of metal halides, carbonyls and RuO₄), all four methods put the way from the gaseous precursor to the film too far uphill, by a mean 1.6 to 1.9 eV a molecule (47% to 57% of the mean size). Their spread doesn't show this error, and how it's shared among the steps is unknown.", "That check is of clean faces. Among spectators only two values were checked, water's binding among O on Ru and CO's barrier to burning among O on Rh (with 0.44 of a layer, against the measured 0.5), and the mean absolute error was 0.18 eV (20% of the mean size) in rev-vdW-DF2, 0.33 (37%) in r²SCAN+rVV10, 0.18 (21%) in optB88-vdW and 0.27 (30%) in RPBE. These are too few for a pass.", "A lower arrangement may exist. A fragment that is no step's reactant has seldom had such a start.", "Of 161 random states and tops on covered faces, a search twice as long from another seed found one lower by over 0.1 eV for 29 (18%), by 1.12 eV at most, and only a higher one for 25. It found one for 1 of the 2 that had none.", "In 14 random cases with no spin in the narrower cells, VASP's r²SCAN+rVV10 gave the saddles' heights over their two ends within 0.008 eV of this program's on average (1.0% of their mean size), and 0.04 eV at worst."], "outcome": "On the lowest proposed path DFT couldn't converge this step's saddle, so the barrier is only an estimate, which may be too high or too low. The top is no stationary point: DFT relaxed it with its reacting coordinates held where PET-MAD's path was highest, and with springs on any other bond within the adsorbate that was about to part. ", "in_rev-vdW-DF2": {"apart": {"Ru(acac)2(CO)2*": "Ru to 1 Ru; O to 1 Ru (×3); C to 1 Ru (×2); H to 1 Ru; C to 2 Ru", "O*": "O to 3 Ru"}, "at_the_top": {"bonds_to_the_slab_Å": {"Ru1–Ru(s)": [2.81, 2.91], "C6–Ru(s)": [2.24], "O7–Ru(s)": [2.06], "C8–Ru(s)": [2.25], "C10–Ru(s)": [2.31], "O15–Ru(s)": [2.12], "C32–Ru(s)": [2.03, 2.37], "O34–Ru(s)": [2.02, 2.04]}, "own_bonds_Å": {"C2–C6": 1.52, "Ru1–O7": 2.05, "C6–O7": 1.4, "C6–C8": 1.48, "C8–C10": 1.43, "C10–C11": 1.51, "Ru1–O15": 2.08, "C10–O15": 1.36, "C16–C20": 1.5, "Ru1–O21": 2.06, "C20–O21": 1.29, "C20–C22": 1.4, "C22–C24": 1.41, "C24–C25": 1.5, "Ru1–O29": 2.02, "C24–O29": 1.28, "Ru1–C30": 1.86, "C30–O31": 1.15, "C32–O33": 1.18}, "bader_charge_e": -1.14, "bader_charges_e": {"Ru1": 1.18, "C2": 0.02, "C6": 0.39, "O7": -0.97, "C8": -0.12, "C10": 0.48, "C11": 0.01, "O15": -1.05, "C16": 0.02, "C20": 0.71, "O21": -1.06, "C22": -0.04, "C24": 0.76, "C25": 0.01, "O29": -1.06, "C30": 0.97, "O31": -1.09, "C32": 0.97, "O33": -1.09, "O34": -0.74}, "work_function_eV": {"the_layer_alone": 6.06, "with_it": 4.89}, "to_the_nearest_spectators_Å": ["H9–O(l) 2.40", "H5–O(l) 2.44", "H14–O(l) 2.45"]}}, "notes": ["Some of the clean face's values are from a cell of another width.", "The clean face's top is no saddle."], "run_times": ["a search for a fragment's layers with the learned potential PET-MAD (137 atoms): 3,325 s on 16 vCPUs (AMD EPYC).", "anneals by molecular dynamics, and relaxations with a learned potential, and not DFT (112 atoms): 113 s on one shared H100.", "relaxations with a learned potential, and not DFT (112 atoms): 1 s on one shared H100.", "rev-vdW-DF2 relaxation of a slab in our DFT code, 4 runs (112 atoms): 83 to 99 s each on 16 vCPUs (AMD EPYC).", "rev-vdW-DF2 single point on a slab in our DFT code, with a search for lower electronic states, 3 runs (112 atoms): 66 to 700 s each on 16 vCPUs (AMD EPYC).", "a search for a fragment's poses with the learned potential PET-MAD (133 atoms): 1,183 s on 16 vCPUs (AMD EPYC).", "a search for a step's saddles with the learned potential PET-MAD, 2 runs (134 to 146 atoms): 6,657 to 7,605 s each on 16 vCPUs (AMD EPYC, Intel Xeon).", "a search for a fragment's poses among spectators with the learned potential PET-MAD (145 atoms): 1,047 s on 16 vCPUs (Intel Xeon).", "rev-vdW-DF2 search for a saddle and its ends in our DFT code, with the learned potential PET-MAD choosing the steps (146 atoms): 5,497 s on 16 vCPUs (AMD EPYC).", "r²SCAN+rVV10 single point on a slab in our DFT code, with a search for lower electronic states, 2 runs (112 to 146 atoms): 411 to 634 s each on 16 vCPUs (AMD EPYC, Intel Xeon).", "optB88-vdW single point on a slab in our DFT code, with a search for lower electronic states, 2 runs (112 to 146 atoms): 93 to 478 s each on 16 vCPUs (AMD EPYC, Intel Xeon).", "RPBE single point on a slab in our DFT code, with a search for lower electronic states, 2 runs (112 to 146 atoms): 111 to 145 s each on 16 vCPUs (AMD EPYC).", "a run of our DFT code that needed more memory (146 atoms): 797 s on 16 vCPUs (Intel Xeon).", "rev-vdW-DF2 single point on a slab in our DFT code, with a search for lower electronic states (146 atoms): 472 s on 32 vCPUs (AMD EPYC).", "rev-vdW-DF2 force constants of an adsorbate by finite differences in our DFT code, 6 runs (146 atoms): 1,172 to 1,771 s each on 16 vCPUs (AMD EPYC, Intel Xeon)."]}